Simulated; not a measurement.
{"material": "amorphous SiO₂/largely crystalline HfO₂ with an oxide layer of 50% Be and 50% V, at 10.9×10¹⁴ cations/cm²", "family": "thinner and thicker dipole layers between amorphous silica and largely crystalline hafnia", "design": {"dopant": "V", "codopant": "Be", "share": 50, "cations": 12}, "added_cations_1e14_per_cm2": {"Be": 5.44, "V": 5.44}, "method": "Learned potentials made this structure. NEP89 quenched the two films, and PET-MAD relaxed them, and then, with every mass set to 25 u, melted the middle of the stack at 5000 K, held it at 3200 K for 4.5 ps, cooled it to 1400 K in 9 ps and then to 100 K, and relaxed it. r²SCAN at 500 eV (PAW, Γ point, dipole correction) then relaxed it for up to 12 steps, towards 0.12 eV/Å. Atoms tagged 0 stayed where the potentials put them, and those tagged 2 moved as one body. The undoped stacks' and crystalline oxides' values were calculated beforehand in the DFT code, with the same PAW files. A threshold shift is the vacuum step of a blank, which is the same stack with a layer of HfO₂, less this stack's. The blank's layer has as many cations as this one. What HSE06 adds to the blank is taken from a blank with eight. No cell was tested for whether bonds still join the silica to the hafnia.", "check_against_measurements": "At this dose the method failed its check. With La, Al and Y, mean shifts from the blank were 0.37 V off, where predicting no shift gives 0.29, though the three came out in the measured order. From the stack with no layer, which wasn't the check's zero, they were 0.20 V off. The measured values were interpolated or scaled from other doses, and the other elements and quantities are unchecked at this one. No measured shift was compared for Be. No measured shift was compared for V.", "limits": "There is no silicon channel, gate metal or fixed charge, and the layer was put at the interface by hand. The potentials have no explicit long-range electrostatics. PET-MAD's energies favour large dipoles more than r²SCAN's do, so it probably exaggerates differences between layers. The slab's free faces can set its gap. The melt's height is fixed by an assumed volume for each oxide, which the added thickness mostly repeats.", "note": "This is one small glass. Its step scatters from glass to glass by 0.6 to 1.2 V, depending on the layer, so only the mean of many is a prediction. A state's shares are as the DFT code divides it among the atoms, and another division would give other shares.", "zero_of_the_shifts": "The blank only adds HfO₂ to HfO₂, which should shift nothing, yet its vacuum step lies 0.41 ± 0.05 V from that of the stack with no layer, for an unknown cause. So the zero of these shifts is unsure by about that much, and those from the blank were mostly more negative than the measured ones. This layer's mean shift is negative from the blank and positive from the stack with no layer, so the calculation doesn't show which way it moves a threshold.", "threshold_shift_of_all_cells_V": {"mean": -0.042, "standard_error": 0.078, "cells": 124, "mean_from_the_stack_with_no_layer": 0.357}, "r2SCAN": {"vacuum_step_hafnia_less_silica_eV": -1.861, "slab_gap_eV": 2.398, "highest_filled_state_shares": {"O": 0.95, "Si": 0.0, "Hf": 0.05, "V": 0.0, "Be": 0.0}, "lowest_empty_state_shares": {"O": 0.27, "Si": 0.0, "Hf": 0.03, "V": 0.7, "Be": 0.01}, "threshold_shift_V": 0.715, "largest_force_left_eV_per_angstrom": 1.316, "dopants": {"Be": {"effective_coordination_number": 3.14, "oxygen_bond_angstrom": 1.574, "share_of_its_oxygens_on_Si": 0.11, "share_of_its_oxygens_on_Hf": 0.5}, "V": {"effective_coordination_number": 3.73, "oxygen_bond_angstrom": 1.713, "share_of_its_oxygens_on_Si": 0.05, "share_of_its_oxygens_on_Hf": 0.55}}, "Si_O_Si_bridges": 45, "oxygens_on_one_Si": 6, "O_O_bonds": 0}, "structure_from_the_learned_potentials": {"cell_angstrom": [10.5, 10.5, 30.0], "elements": "O Si Si O O Si Si O O Si O O Si O O O O O Si O O O O O O O O O Si O O Si O O O Si Si O O O Si O O O Si O O Si O O Si Si Si O Si O O O O Si O O Si Si Si O Si Si O O O O O O Hf O Hf Hf O O O O Hf Hf O Hf O O O O O O Hf Hf O O Hf Hf O O Hf O O Hf Hf O O O O Hf Hf O O Hf O O Hf O O O O O Hf O O Hf O Hf O Hf O O O O Hf O O O Hf O O O O Hf O O V V O V O V Be O O O O O O V Be Be Be Be O O O O O O O O V O O Be O", "tags": "011101000001011010001111010101010000000011110111101000111001010111011001112211222121221112221211221122122221111211211122121212111222221211221121111111111111111111111111111111111", "positions_angstrom": [[0.079, 10.281, 7.727], [6.305, 3.32, 13.282], [7.484, 5.066, 11.11], [0.843, 3.785, 9.868], [1.404, 2.57, 7.523], [6.61, 3.027, 9.204], [5.028, 10.358, 7.091], [2.867, 2.865, 5.413], [10.083, 4.404, 7.746], [9.795, 4.608, 6.135], [2.537, 8.238, 8.495], [7.646, 2.16, 10.101], [1.362, 2.436, 5.901], [8.684, 7.754, 11.119], [4.427, 0.265, 11.033], [9.0, 10.304, 5.568], [6.721, 7.292, 9.283], [5.268, 10.115, 8.67], [1.043, 3.939, 8.323], [8.203, 4.44, 5.784], [8.617, 9.102, 8.89], [6.261, 6.184, 11.482], [9.111, 5.212, 10.865], [1.633, 6.484, 10.23], [4.459, 1.349, 6.787], [0.459, 8.723, 10.225], [0.972, 0.906, 5.511], [4.594, 8.131, 10.471], [0.024, 10.211, 6.089], [0.998, 4.775, 12.152], [4.045, 9.175, 6.558], [4.562, 1.884, 11.187], [6.815, 3.069, 7.567], [0.403, 8.743, 5.568], [2.076, 5.134, 7.928], [9.358, 0.05, 8.779], [3.682, 5.298, 8.15], [0.218, 3.483, 5.374], [10.279, 6.094, 5.685], [7.656, 1.917, 5.448], [5.417, 6.747, 10.146], [8.396, 9.093, 19.658], [7.406, 4.043, 12.334], [9.844, 2.815, 11.585], [0.621, 7.326, 6.308], [4.358, 5.604, 9.627], [5.575, 2.174, 12.414], [5.218, 9.635, 10.22], [6.763, 9.516, 10.707], [2.228, 7.192, 6.097], [10.131, 8.338, 11.612], [4.264, 2.882, 6.259], [7.805, 0.562, 6.313], [8.265, 0.832, 7.858], [8.775, 1.682, 11.163], [5.148, 2.523, 9.782], [6.904, 4.546, 9.683], [6.435, 10.212, 6.309], [4.238, 3.925, 7.516], [1.674, 6.247, 11.872], [4.31, 6.599, 7.396], [3.108, 6.306, 12.6], [3.308, 7.849, 7.106], [10.39, 4.218, 11.108], [1.178, 7.698, 9.202], [9.665, 0.69, 10.204], [7.058, 3.302, 5.996], [7.716, 8.398, 9.994], [7.114, 2.68, 14.53], [5.545, 3.432, 5.379], [0.199, 7.421, 7.893], [8.293, 1.228, 12.626], [6.805, 7.051, 20.493], [0.55, 7.273, 12.426], [4.068, 3.883, 23.1], [0.186, 3.886, 24.574], [3.153, 7.475, 19.243], [4.637, 4.699, 17.12], [5.484, 5.638, 22.617], [2.954, 5.632, 22.812], [2.628, 0.381, 24.622], [0.018, 10.145, 18.187], [6.732, 2.132, 24.2], [0.195, 5.602, 20.481], [8.205, 5.633, 22.812], [6.733, 9.131, 24.2], [9.125, 1.25, 15.71], [1.358, 3.93, 20.733], [2.051, 9.122, 19.948], [7.877, 7.381, 24.624], [5.437, 3.886, 24.572], [5.481, 2.136, 22.615], [2.231, 2.191, 13.469], [1.483, 9.13, 24.202], [2.609, 10.149, 17.556], [9.322, 3.947, 20.844], [1.483, 5.632, 24.203], [4.069, 7.383, 23.101], [4.224, 0.566, 21.059], [4.011, 8.019, 17.273], [1.483, 2.132, 24.2], [0.187, 0.385, 24.573], [5.254, 0.091, 16.746], [9.32, 3.883, 23.1], [9.319, 7.384, 23.1], [0.186, 7.387, 24.576], [0.232, 2.136, 22.617], [6.793, 8.283, 17.094], [9.901, 0.452, 20.984], [6.74, 9.107, 20.617], [5.516, 5.641, 20.516], [2.955, 9.132, 22.812], [6.916, 0.627, 20.649], [4.619, 6.315, 13.929], [7.878, 0.381, 24.623], [2.02, 1.839, 19.862], [8.332, 4.078, 18.747], [6.765, 5.445, 17.306], [2.628, 7.379, 24.625], [2.954, 2.134, 22.811], [4.121, 7.18, 20.956], [8.204, 9.133, 22.812], [3.142, 0.302, 19.438], [2.629, 3.882, 24.626], [0.91, 7.769, 17.603], [9.318, 0.383, 23.099], [2.218, 3.664, 14.731], [5.638, 2.054, 20.512], [4.122, 3.713, 20.914], [4.068, 0.383, 23.099], [5.436, 0.387, 24.573], [0.234, 5.637, 22.618], [8.205, 2.134, 22.81], [5.436, 7.386, 24.576], [10.292, 9.199, 20.159], [0.233, 9.136, 22.616], [5.553, 2.911, 16.672], [2.885, 3.826, 17.468], [6.733, 5.632, 24.202], [5.483, 9.136, 22.617], [9.877, 7.385, 20.989], [6.599, 3.879, 19.848], [7.879, 3.882, 24.625], [0.082, 2.294, 20.436], [3.109, 2.393, 11.706], [5.116, 9.25, 19.229], [5.298, 9.06, 17.476], [9.163, 1.924, 14.146], [8.998, 6.799, 16.375], [1.54, 3.933, 16.342], [9.87, 9.566, 12.562], [2.74, 9.65, 14.308], [10.32, 6.377, 17.3], [9.635, 3.43, 14.291], [0.779, 5.403, 16.499], [8.168, 3.252, 16.948], [4.66, 1.605, 18.763], [6.585, 6.744, 14.802], [1.764, 6.256, 19.564], [1.12, 9.392, 17.148], [2.68, 3.259, 20.449], [0.502, 10.337, 13.057], [9.46, 2.256, 16.965], [5.106, 1.565, 17.286], [4.482, 5.822, 18.783], [3.27, 0.812, 14.485], [9.494, 2.413, 18.758], [3.92, 8.443, 14.3], [9.672, 5.574, 18.647], [0.498, 2.708, 16.733], [1.991, 9.768, 12.827], [4.02, 5.824, 15.693], [7.337, 6.76, 16.324], [1.283, 9.458, 15.364], [0.459, 1.288, 13.573], [6.985, 2.947, 16.022], [5.228, 4.441, 13.713]]}, "structure_after_r2SCAN": {"cell_angstrom": [10.5, 10.5, 30.0], "elements": "O Si Si O O Si Si O O Si O O Si O O O O O Si O O O O O O O O O Si O O Si O O O Si Si O O O Si O O O Si O O Si O O Si Si Si O Si O O O O Si O O Si Si Si O Si Si O O O O O O Hf O Hf Hf O O O O Hf Hf O Hf O O O O O O Hf Hf O O Hf Hf O O Hf O O Hf Hf O O O O Hf Hf O O Hf O O Hf O O O O O Hf O O Hf O Hf O Hf O O O O Hf O O O Hf O O O O Hf O O V V O V O V Be O O O O O O V Be Be Be Be O O O O O O O O V O O Be O", "tags": "011101000001011010001111010101010000000011110111101000111001010111011001112211222121221112221211221122122221111211211122121212111222221211221121111111111111111111111111111111111", "positions_angstrom": [[0.079, 10.281, 7.727], [6.252, 3.455, 13.207], [7.487, 5.12, 11.054], [0.85, 3.761, 9.861], [1.404, 2.57, 7.523], [6.606, 3.052, 9.193], [5.028, 10.358, 7.091], [2.867, 2.865, 5.413], [10.083, 4.404, 7.746], [9.795, 4.608, 6.135], [2.537, 8.238, 8.495], [7.664, 2.216, 10.096], [1.362, 2.436, 5.901], [8.67, 7.766, 11.117], [4.448, 0.317, 11.044], [9.0, 10.304, 5.568], [6.707, 7.33, 9.265], [5.268, 10.115, 8.67], [1.043, 3.939, 8.323], [8.203, 4.44, 5.784], [8.621, 9.1, 8.882], [6.253, 6.232, 11.452], [9.125, 5.222, 10.812], [1.571, 6.457, 10.192], [4.459, 1.349, 6.787], [0.45, 8.721, 10.253], [0.972, 0.906, 5.511], [4.595, 8.171, 10.484], [0.024, 10.211, 6.089], [1.016, 4.723, 12.131], [4.045, 9.175, 6.558], [4.499, 1.945, 11.147], [6.815, 3.069, 7.567], [0.403, 8.743, 5.568], [2.076, 5.134, 7.928], [9.358, 0.05, 8.779], [3.682, 5.298, 8.15], [0.218, 3.483, 5.374], [10.279, 6.094, 5.685], [7.656, 1.917, 5.448], [5.4, 6.79, 10.115], [7.988, 9.707, 19.405], [7.413, 4.091, 12.266], [9.877, 2.8, 11.566], [0.621, 7.326, 6.308], [4.345, 5.632, 9.628], [5.474, 2.326, 12.376], [5.22, 9.678, 10.225], [6.767, 9.542, 10.704], [2.228, 7.192, 6.097], [10.118, 8.34, 11.648], [4.264, 2.882, 6.259], [7.805, 0.562, 6.313], [8.265, 0.832, 7.858], [8.763, 1.684, 11.158], [5.144, 2.547, 9.752], [6.889, 4.588, 9.645], [6.435, 10.212, 6.309], [4.238, 3.925, 7.516], [1.645, 6.235, 11.824], [4.31, 6.599, 7.396], [3.103, 6.346, 12.469], [3.308, 7.849, 7.106], [10.378, 4.217, 11.064], [1.161, 7.716, 9.198], [9.638, 0.668, 10.221], [7.058, 3.302, 5.996], [7.713, 8.418, 9.989], [7.08, 2.801, 14.436], [5.545, 3.432, 5.379], [0.199, 7.421, 7.893], [8.252, 1.269, 12.619], [6.513, 7.648, 20.313], [0.511, 7.213, 12.418], [3.694, 4.444, 22.801], [-0.188, 4.446, 24.275], [2.814, 8.019, 18.82], [4.57, 5.173, 16.936], [5.11, 6.199, 22.318], [2.58, 6.194, 22.513], [2.254, 0.942, 24.323], [-0.375, 10.079, 17.706], [6.358, 2.693, 23.901], [-0.094, 6.139, 20.205], [7.831, 6.194, 22.513], [6.359, 9.692, 23.901], [9.03, 1.55, 15.747], [1.038, 4.459, 20.506], [1.772, 9.697, 19.534], [7.503, 7.942, 24.325], [5.063, 4.447, 24.273], [5.107, 2.696, 22.316], [1.923, 2.438, 13.22], [1.109, 9.691, 23.902], [2.207, 10.87, 17.132], [8.985, 4.494, 20.541], [1.108, 6.192, 23.903], [3.695, 7.944, 22.802], [3.854, 1.117, 20.745], [3.835, 8.722, 16.809], [1.108, 2.693, 23.901], [-0.187, 0.946, 24.274], [5.149, 0.655, 16.436], [8.946, 4.444, 22.801], [8.945, 7.945, 22.801], [-0.188, 7.948, 24.277], [-0.142, 2.697, 22.317], [6.644, 8.75, 16.783], [9.612, 0.977, 20.662], [6.329, 9.704, 20.372], [5.189, 6.29, 20.237], [2.581, 9.693, 22.513], [6.573, 1.216, 20.457], [4.675, 6.564, 13.679], [7.504, 0.942, 24.324], [1.698, 2.385, 19.547], [8.044, 4.582, 18.477], [6.704, 5.957, 17.147], [2.253, 7.94, 24.326], [2.58, 2.695, 22.512], [3.796, 7.772, 20.639], [7.83, 9.694, 22.513], [2.83, 0.866, 19.078], [2.254, 4.443, 24.326], [1.378, 8.127, 17.221], [8.944, 0.944, 22.8], [2.136, 3.78, 14.623], [5.289, 2.628, 20.218], [3.772, 4.255, 20.61], [3.694, 0.944, 22.8], [5.062, 0.948, 24.274], [-0.14, 6.198, 22.318], [7.831, 2.695, 22.511], [5.062, 7.947, 24.276], [9.884, 9.72, 19.78], [-0.141, 9.697, 22.317], [5.539, 3.416, 16.518], [2.819, 4.298, 17.303], [6.359, 6.192, 23.902], [5.109, 9.697, 22.318], [9.546, 7.925, 20.648], [6.244, 4.439, 19.521], [7.504, 4.442, 24.325], [-0.219, 2.818, 20.182], [3.017, 2.456, 11.558], [4.855, 9.792, 18.881], [5.169, 9.618, 17.136], [9.096, 2.055, 14.123], [8.958, 7.285, 16.122], [1.468, 4.225, 16.181], [9.832, 9.489, 12.685], [2.76, 9.841, 13.948], [10.11, 6.521, 16.927], [9.664, 3.543, 14.146], [0.663, 5.7, 16.173], [8.149, 3.826, 16.634], [4.4, 2.112, 18.448], [6.607, 7.08, 14.573], [1.538, 6.778, 19.429], [0.999, 9.73, 16.733], [2.343, 3.801, 20.145], [0.417, 10.232, 13.374], [9.324, 2.706, 16.865], [4.977, 2.082, 17.028], [4.272, 6.497, 18.432], [3.111, 1.05, 14.1], [9.145, 2.835, 18.542], [4.004, 8.685, 13.917], [9.503, 5.984, 18.324], [0.42, 3.065, 16.728], [1.926, 9.82, 12.546], [3.996, 6.206, 15.45], [7.28, 7.241, 16.099], [1.138, 9.662, 14.918], [0.323, 1.289, 13.598], [6.941, 3.356, 15.841], [5.281, 4.658, 13.664]]}, "run_times": ["melt and quench of 2 cells with the learned potential PET-MAD, 64 runs (177 atoms): 2,160 to 5,797 s each on 4 vCPUs (AMD EPYC, Intel Xeon).", "r²SCAN relaxation, 128 runs (177 atoms): 133 to 955 s each on 16 vCPUs (AMD EPYC, Intel Xeon).", "HSE06 single point, 4 runs (177 atoms): 702 to 1,275 s each on 16 vCPUs (AMD EPYC, Intel Xeon)."]}